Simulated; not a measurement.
{"formula": "CaPd2Bi2", "space_group": "P2_1/m", "property": "optical response and colour of a metal", "method": {"name": "r²SCAN", "program": "dft", "known_error": "In our tests on 21 metals, its reflectance near 633 nm missed the measured one by 4 percentage points in the median, but by 19 to 28 in copper, TiN and AuAl₂, and in an earlier test by 38 in VN."}, "notes": ["The spectrum is that of independent particles, without local fields or spin–orbit coupling. The free electrons' damping isn't calculated, but taken as 0.1 eV. The transitions between bands are smeared by 0.1 eV, and their lifetimes, which would smooth peaks and dips, are left out.", "A reflectance is a flat surface's at normal incidence, and the colour is that of its mirror reflection in daylight. They and ε are means over polarisations. The film is free-standing and has that mean ε, and the sunlight is AM1.5G. The sphere is far smaller than the wavelength, and a value for a range is a mean over photon energy. The dip is the lowest clear local minimum from 390 to 750 nm, and its place is only rough.", "The lowest plasmon is taken as the first energy at which ε₁ rises through zero with an ε₂ under 2, or under 5 if that zero is sharp. The strongest peak of energy loss can lie far higher. Over 8 eV ε₁ often grazes zero, so the plasmon can be many eV wide, and another zero could have counted. Its energy hasn't been tested against measurement."], "caution": "The crystal's structure or ground state is in some doubt; see the notes after the results.", "values": {"unscreened_plasma_energy_of_free_electrons_eV": 3.92, "least_unscreened_plasma_energy_over_polarisations_eV": 2.66, "polarisation_of_plasmon_and_onset": "in the direction in which the crystal conducts best", "lowest_plasmon_eV": 11.02, "interband_onset_eV": null, "reflectance_percent": {"450 nm": 40, "550 nm": 44, "633 nm": 50, "650 nm": 52}, "permittivity_at_633_nm": {"ε1": -2.3, "ε2": 11}, "dip_in_reflectance": {"wavelength_nm": 440, "reflectance_percent": 40}, "interband_ε2": {"0.5 eV": 68, "0.75 eV": 43, "1 eV": 28, "1.25 eV": 21, "1.5 eV": 16, "2 eV": 11, "3 eV": 11, "5 eV": 6.4}, "plasmonic_quality_−ε1/ε2_at_633_nm": 0.21, "colour_CIELAB": {"L*": 73, "a*": 2, "b*": 5, "C*": 5}, "sunlight_absorbed_by_an_opaque_piece_percent": 43, "daylight_through_a_10_nm_film_percent": 38, "width_of_hyperbolic_range_eV": 0.0, "absorption_of_a_small_sphere_in_water_um2_per_um3": {"400 to 700 nm": 21, "700 to 1350 nm": 7.0}, "mean_interband_ε2_from_800_to_2500_nm": 32}, "structure": {"cell": {"a": 5.141, "b": 4.648, "c": 10.676, "beta": 103.3}, "sites": [["Ca", "2e", 0.3231, 0.25, 0.2201], ["Pd", "2e", 0.3183, 0.25, 0.6305], ["Pd", "2e", 0.8291, 0.25, 0.9988], ["Bi", "2e", 0.2665, 0.25, 0.8789], ["Bi", "2e", 0.763, 0.25, 0.5227]], "relaxed_in": "r²SCAN", "starting_structure": "a guess, made by putting other elements into another crystal's structure, and relaxing or resizing it with learned potentials"}, "ground_state": {"method": "r²SCAN", "program": "dft", "energy_above_hull_meV_per_atom": 60, "magnetic_order": "none"}, "notes_on_the_results": {"notes": ["The free electrons' plasma energy is 3.92 eV (4.5 along b, 4.3 at 10° from a and 2.7 nearly perpendicular to the ab plane). The plasmon is given for light polarised in the direction in which the crystal conducts best. That polarisation's ε₁ first rises through zero at 2.20 eV, but with an ε₂ of 9.9 that is too damped to count as a plasmon. The lowest zero that is sharp, or has little loss, is the plasmon at 11.02 eV.", "For light polarised in the direction in which the crystal conducts best, the ε₂ of the transitions between bands is already over 1 at 0.3 eV, the lowest energy that is looked at, so no onset is given. A clear window, in which it stays under 1 just above the plasmon, is looked for only where the plasmon lies under 5 eV.", "At 633 nm, depending on the polarisation, the reflectance runs from 47 to 55%, a contrast of 8 points.", "The absorption of a small sphere of it in water has no strong, clear peak between 0.5 and 5 eV, but rises to 74 μm² per μm³ by 5 eV. The sphere's plasmon needs ε₁ near −3.5 and a small ε₂.", "From 2.00 eV to 4.31 eV, ε₁ is negative for one polarisation and positive for another, and that is the widest of several such stretches. But to count as hyperbolic it has to be larger in size than ε₂ in both, and no such range is 0.05 eV wide. Within that stretch it comes nearest at 3.21 eV, where ε is −3.0 + 12i at 14° from a and 2.7 + 11i along b.", "The remaining notes are on the crystal's structure and ground state.", "The crystal's relaxation moved far from the starting structure."]}, "run_times": {"this_property": ["r²SCAN single point with independent-particle optics (10 atoms, 252 k-points, 126-point k-mesh for the optics, 177 bands, k·p interpolation between the k-points): 45 s on 16 vCPUs (AMD EPYC)."]}}